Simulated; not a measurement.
{"formula": "MgZnPtO4", "space_group": "Imma", "property": "Bader charges", "method": {"name": "r²SCAN, with Bader's analysis of the density", "program": "our DFT code", "known_error": "In our tests on over 100 crystals, our DFT code's and VASP's mean charges of an element differed by 0.01 e in the median, and by about 0.3 e at most, in perchlorates, where our DFT code's match a calculation with all the electrons."}, "notes": ["Sites are numbered by element in the order of the structure's list, and are given only where an element's atoms differ by 0.05 e or more.", "A Bader charge is not an oxidation state: in a salt it's usually smaller, and in an alloy it also counts how the atoms share the space.", "Our own script averages the atoms' charges, and gives any maximum of the density on a bond between two like atoms of a non-metal or metalloid to those atoms.", "The values leave out spin–orbit coupling.", "The remaining notes are on the crystal's structure and ground state.", "The gap of an oxide of Zn, Cd, In or tetravalent Sn in r²SCAN is often half the real one."], "structure": {"cell": {"a": 5.913, "b": 6.125, "c": 8.488}, "sites": [["Mg", "4c", 0.25, 0.25, 0.25], ["Zn", "4e", 0, 0.25, 0.6479], ["Pt", "4a", 0, 0, 0], ["O", "8h", 0, 0.0215, 0.2384], ["O", "8i", 0.2263, 0.25, 0.0025]], "relaxed_in": "r²SCAN", "starting_structure": "a calculated one from the Alexandria database"}, "values": {"mean_charges_e": {"Mg": 1.75, "Zn": 1.33, "Pt": 1.56, "O": -1.16}, "charges_of_unlike_sites_e": {"O1": -1.27, "O2": -1.06}, "mean_basin_volumes_Å3": {"Mg": 4.4, "Zn": 11.0, "Pt": 12.5, "O": 12.2}}, "ground_state": {"method": "r²SCAN", "program": "our DFT code", "energy_above_hull_meV_per_atom": 0, "magnetic_order": "none"}, "run_times": {"this_property": ["Our DFT code, r²SCAN single point with Bader charges (14 atoms, 288 k-points): 18 s on 4 vCPUs (AMD EPYC)."]}}